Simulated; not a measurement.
{"formula": "CuPtPSe2", "space_group": "Cmc2_1", "property": "surface energy and work function", "of": {"face": "(0 0 1)", "terminations": ["2 Se, with Pt at 0.65 Å beneath it as cut", "P, with Cu at 0.60 Å beneath it as cut"]}, "method": {"name": "r²SCAN on a slab", "program": "dft", "known_error": "In our r²SCAN tests, work functions were 0.2 eV too low on average and up to 0.7 (37 faces of 16 crystals), and five elements' mean surface energies within 21% of measurement; compounds' are untested."}, "notes": ["The surface stress is rough: in our test on one face of a metal, it went from 0.8 to 1.9 N/m with the mesh and the thickness.", "The cut breaks 3.2 Cu–Se (2.34 Å), 3.2 Pt–P (2.41 Å) and 3.2 Pt–Se (2.53 Å) bonds per nm², for the two new faces together.", "The slab's two sides differ, so its energy and stress are their means, and any pair of numbers is in the order of the terminations.", "The slab is bare and stoichiometric. A learned potential (PET-OMat) chose its cut and starting positions, from which r²SCAN relaxed it, with its middle held. A reconstruction may have been missed, and no other thickness was tried.", "The values leave out spin–orbit coupling.", "The remaining notes are on the crystal's structure and ground state.", "r²SCAN puts Cu's and Ag's filled d levels too high, so such a compound's gap is typically 0.6 to 1.1 eV too narrow, and can close."], "values": {"mean_surface_energy_J_per_m2": 0.75, "work_function_eV": [5.69, 5.15], "mean_tensile_surface_stress_averaged_over_directions_N_per_m": 0.8, "outer_atoms_move_out_from_slab_middle_A": [{"Se": 0.16}, {"P": -0.1}]}, "structure": {"cell": {"a": 3.806, "b": 16.399, "c": 5.934}, "sites": [["Cu", "4a", 0, 0.0491, 0], ["Pt", "4a", 0, 0.3136, 0.0148], ["P", "4a", 0, 0.2656, 0.3984], ["Se", "4a", 0, 0.0872, 0.6196], ["Se", "4a", 0, 0.3789, 0.629]], "relaxed_in": "r²SCAN", "starting_structure": "a calculated one, made by putting other elements into a structure from the Materials Project or the Crystallography Open Database and relaxing it with the learned potential PET-OMat", "slab": {"atoms": 30, "thickness_A": 17.8, "surface_cell": {"a": 3.81, "b": 8.42, "gamma": 103.1}}}, "ground_state": {"method": "r²SCAN", "program": "dft", "energy_above_hull_meV_per_atom": 20, "magnetic_order": "none"}, "notes_on_the_results": {"notes": ["Relaxing forms new Cu–Cu bonds of 2.57 Å."]}, "run_times": {"this_property": ["The learned potential PET-OMat, first guess at the structure, which DFT may not use (10 atoms): 8 s on 4 vCPUs (Intel Xeon).", "The learned potential PET-OMat, screening and relaxations of candidate slabs, 3 runs (at most 112 atoms): from 51 s (1 face) to 7.1 min (14 faces) on 16 vCPUs (AMD EPYC), summing to 9.2 min.", "r²SCAN relaxation in a fixed cell, 3 runs (cell with vacuum): from 38 s (20 atoms, 70 k-points, 4 steps) to 2.5 min (60 atoms, 21 k-points, 6 steps) on 16 vCPUs (Intel Xeon), summing to 5.1 min.", "r²SCAN single point, 6 runs: from 48 s (10 atoms, 1,155 k-points) to 3.4 min (60 atoms, 40 k-points, cell with vacuum) on 16 vCPUs (Intel Xeon), summing to 11 min.", "Together these used 6.8 vCPU-hours.", "These runs were for 3 cuts of its faces together."]}}